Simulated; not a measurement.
{"formula": "Ti4Mn3Ir", "space_group": "Pmmm", "property": "magnetic moments under pressure", "method": {"name": "r²SCAN, from cells of slightly less and more volume with the shape and atoms relaxed, at 0 K", "program": "dft", "known_error": "In our tests of r²SCAN on three strongly magnetic metals, the net moment's fall with pressure was within 12% of the measured one in two of them, but three times too small in YFe₂, and in 29 crystals whose d ln m/d ln V was 1 or more, another meta-GGA found no magnetic order in half, and typically differed by a factor of two in the rest."}, "notes": ["r²SCAN can give V, Cr or Mn moments that are too large, or that the real metal lacks, and may then make it far too soft. In one test, on ten metals in which a third or more of the atoms were of those elements and had at least 1 μB, three bulk moduli were 24 to 43% below the measured ones, and the rest within 18%.", "The values leave out spin–orbit coupling.", "The remaining notes are on the crystal's structure and ground state.", "r²SCAN can give a metal moments that are too large, or that the real one lacks, and can choose the wrong order."], "structure": {"cell": {"a": 3.014, "b": 4.304, "c": 8.472}, "sites": [["Ti", "1a", 0, 0, 0], ["Ti", "1c", 0, 0, 0.5], ["Ti", "2r", 0, 0.5, 0.2402], ["Mn", "1f", 0.5, 0.5, 0], ["Mn", "2s", 0.5, 0, 0.2484], ["Ir", "1h", 0.5, 0.5, 0.5]], "relaxed_in": "r²SCAN", "starting_structure": "a calculated one from the Alexandria database"}, "values": {"log_moment_slope_with_log_volume": 6.97, "hydrostatic_bulk_modulus_GPa": 145}, "ground_state": {"method": "r²SCAN", "program": "dft", "energy_above_hull_meV_per_atom": 14, "magnetic_order": "ferrimagnetic"}, "notes_on_the_results": {"notes": ["With 2% less and more volume (steps of 0.02 in ln V), and the shape and atoms relaxed, in the same magnetic order, the pressure changes by +3.20 and −2.58 GPa, which is a bulk modulus of 145 GPa. Each 1% of volume changes a by 0.33%, b by 0.28% and c by 0.39%.", "The integral of the spin density's size, which is 0.93 μB per atom, changes by −12.80% when squeezed and by +15.06% when stretched, so d ln m/d ln V is 6.97. The net moment changes by −0.098 and +0.105 μB per formula unit."]}, "run_times": {"this_property": ["r²SCAN relaxation in a fixed cell, 8 runs (8 atoms, 800 k-points, spin-polarised): from 17 s (2 steps) to 35 s (3 steps) on 16 vCPUs (AMD EPYC), summing to 3.7 min."]}}